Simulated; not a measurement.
{"formula": "FrTlMnCl4", "space_group": "P2_1/m", "property": "altermagnetism and spin splitting", "method": {"name": "r²SCAN+U+rVV10 (U = 1.7 eV on Mn)", "program": "dft", "known_error": "Its classing of a given order agreed with a second analysis for all 137 antiferromagnets in our tests, so it is as sure as the calculated order and structure."}, "notes": ["These values belong to the calculated collinear order, which may well not be the real one, and another order would have others.", "In the calculated order, spins are opposed in all of the Mn–Mn pairs at 5.86 Å and in none at 6.39 Å. The real crystal's pattern can be another.", "The values leave out spin–orbit coupling.", "The remaining notes are on the crystal's structure and ground state.", "Nearly all the compounds of Fr from which the hull is built are copies of like elements' compounds, so a missing competing phase is likelier than usual.", "In our tests on five chlorides and bromides, the gap in r²SCAN with a U was up to 1.5 eV too narrow.", "With spin–orbit coupling a gap in r²SCAN+U+rVV10 is usually too narrow, so it needn't be nearer the real one than the gap without.", "r²SCAN+U+rVV10 can choose the wrong magnetic order, or give one to a crystal that really has none."], "caution": "The crystal's structure or ground state is in some doubt; see the notes after the results.", "structure": {"cell": {"a": 6.395, "b": 7.236, "c": 10.335, "beta": 114.18}, "sites": [["Fr", "2e", 0.1553, 0.25, 0.4061], ["Tl", "2e", 0.3239, 0.25, 0.9834], ["Mn", "2e", 0.6742, 0.25, 0.7912], ["Cl", "2e", 0.8815, 0.25, 0.0412], ["Cl", "2e", 0.8893, 0.25, 0.6555], ["Cl", "4f", 0.5612, 0.4861, 0.2637]], "relaxed_in": "r²SCAN+U+rVV10 (U = 1.7 eV on Mn)", "starting_structure": "a guess, made by putting other elements into another crystal's structure, with its cell estimated from like compounds, by learned potentials and a fit to DFT's volumes"}, "values": {"is_altermagnet": false, "largest_spin_moment_within_a_sphere_μB": 4.28}, "ground_state": {"method": "r²SCAN+U+rVV10", "program": "dft", "energy_above_hull_meV_per_atom": 53, "magnetic_order": "antiferromagnetic"}, "notes_on_the_results": {"notes": ["It isn't an altermagnet, since an inversion takes one spin's atoms to the other's, which makes the two spins' bands the same at every k-point. None of the orders that were searched is one.", "The remaining notes are on the crystal's structure and ground state.", "The crystal's relaxation moved far from the starting structure."]}}